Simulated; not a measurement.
{"film": "NbSi2", "face": "NbSi₂(10-12)", "precursor": "Nb(CH3O)5", "co_reactants": ["SiH3Cl"], "about": "A calculated cycle of thermal atomic layer deposition (ALD), in growth on one face of the film itself, so it says nothing of nucleation on another material. Its values are calculated, and use a measurement only where they say so. The precursor and the process may never have been tried, and volatility wasn't calculated. * marks an adsorbed species, (g) a gas and (s) a solid. Formulas show which atoms are joined, and no multiple bonds.", "caveat": "In rev-vdW-DF2's tests of this slab with Cl, CO and an adatom, a finer k-mesh than the energies' moved an energy of adsorption by up to 0.006 eV (0.5%), a wider cell (where the site was the same) by 0.01 eV (1.0%), and more held layers by 0.03 eV (2.5%), where the percentages are of those energies' mean size.", "series": ["Thermal ALD on NbSi₂(10-12) with SiH3Cl, in which the metal's precursor changes", "Thermal ALD on NbSi₂(10-12) from Nb(CH3O)5, in which the co-reactant changes", "Thermal ALD from Nb(CH3O)5 and SiH3Cl, in which the film or its face changes"], "conditions": "Nb(CH3O)5 at 10 Pa for 2 s, then SiH3Cl at 100 Pa for 10 s, each followed by 5 s in vacuum. Single Nb(CH3O)5 units are in equilibrium with larger molecules, which are taken to land as such units with no barrier.", "method": {"slab": "The slab was cut from the crystal at rev-vdW-DF2's lattice (a = 4.810, c = 6.607 Å), and is 7.6 Å thick, with its lowest 52% of atoms held and Si outermost. In rev-vdW-DF2 it had the lowest surface energy, by only 1 to 3%, of 24 endings of 6 low-index faces that aren't polar, each in its smallest cell, at chemical potentials midway between those of the film's equilibria with its two neighbouring solids.", "dft": "Plane-wave PAW DFT in our DFT code. Each adsorbed fragment and each step was calculated alone on a slab about 11 to 14 Å wide. Learned potentials proposed poses and paths, and rev-vdW-DF2 gave the structures and the adsorbates' harmonic vibrations. r²SCAN+rVV10, optB88-vdW and RPBE are single points on those. optB88-vdW is close kin to rev-vdW-DF2, so their agreement shows little. RPBE has no dispersion, and can leave a molecule unbound on those structures, which acts as a false barrier to its landing, so its kinetics means little for bulky precursors.", "network": "The steps were listed by rule: the loss of each ligand, the scissions of small fragments, chosen transfers of H and of ligands, and the ways to volatile products. A step outside that list may be faster. A metal complex or silane that any of our cycles doses is taken only in the pose in which it lands, even where a step makes it on the face. Some have a form that is lower by 0.2 to about 2 eV, so such a step can be far too slow. No step here joins C* to C2*, which can matter. ", "rates": "Harmonic transition-state theory, on the adsorbates' own modes less a saddle's lowest, with those under 50 cm⁻¹ raised to that, and ideal gases with their full entropy. There's no tunnelling, and equivalent paths count once. Diffusion and a molecule's landing in its adsorbed state are assumed to have no barrier. An atom joins or leaves a solid, with no barrier, as a bare adatom. On a flat face a lone one usually lies well above the solid, so the last ligand may leave more easily at a real step or island. A metal atom can also do so with one of the face's O, as at a kink, and in a further run with one halogen. Either can give etching, which may or may not be real. Where DFT's layers of a compound film's own elements, or of Al or Zn, gather into islands, atoms also pass straight between those and the solids, which can speed etching as well as growth, though a step's values are a lone adatom's. Other atoms first have to leave theirs.", "simulation": "Our own mean-field rate equations, with 15 sites a nm² and nothing fitted to measurements, ran from the clean face for up to 100 cycles. Residues can go on building up for thousands, so even a growth that isn't marked as still changing may later fall, or stop. By-products never return, one with a metal, Si or B but no C or H leaves no faster than its vapour pressure in that functional allows (where it isn't also a reactant, and the calculated solids and 100 Pa of O2 can make it up; RPBE's is often many powers of ten above the others', and can give false etching), and the face keeps its structure. In a cycle, residues stay on top and block the face, and a solid that their chemical potentials favour is only noted. The precursor was also run by itself, on the steps that all its cycles on this face share, and once more with its metal's carbides, nitrides, oxides and phosphides free to grow and one atomic layer of the film within reach. Any carbon of its own can also become graphite, with no barrier, in a third such run, and in no other. In those three its own O, and its N except on a nitride, are crowded as its other fragments are. No other solid has a surface of its own, so the model can miss the growth of an oxide that ends a real window. The cycles ended sooner only where they repeated exactly, or were very slow to integrate. Any others are marked as still changing if their deposit varied by over 5% plus 0.005 atoms a nm² in the last 30, unless they swing. A swing's mean can depend on the time steps. The metal and each calculated compound of the film's two elements can grow, with no barrier to nucleation or to mixing, though a bare metal atom reaches a compound only through its pure solid, and one atomic layer of the earlier film can react in each cycle, or in the whole of a reactant's run by itself. Many windows rest on that depth. Si or B that nothing takes up stays adsorbed, so its dose limits itself by assumption. Bare foreign adatoms that are under 1e-20 a site name no solid, unless the face also holds islands of them, or bare carbon chains.", "crowding": "A fragment's binding weakens as in DFT's layers of it, or of one with the same two or more atoms other than H, and steeply beyond the densest, which a small cell can make too sharp for a large ligand. Any other, and NH3, is raised by the layer's spreading pressure times its van der Waals footprint, and if it's volatile by at most its binding. Any attraction in DFT's layers is left out, unless single atoms gather into islands. A gas with a calculated vapour pressure counts as volatile above 1e-4 Pa, a sharp switch that can itself start or stop the growth. Only this cycle's own layers lend their curves, so another cycle on this face may crowd the same fragment differently. A molecule that may lie on top of the layer takes almost no room, so one that evaporates slowly can pile up past a layer. A metal complex's saddle is raised as its reactants are, and any other by the mean of its two sides. There are no hydrogen bonds between unlike species, so NH3 and H2O are hindered too much. In 5678 of our rev-vdW-DF2 calculations of a fragment or a saddle in a layer of another, made after this rule was chosen, the mean rise was 0.52 eV, and 0.80 eV by this rule, whose mean error was 0.50 eV (77% of the rises' mean size). 40% of those layers were of O, CO, Cl or F, and 75% on pure metals. A full layer can jam, since a step's products need their whole size in it, which can give a false lack of growth. Growth can be very sensitive to those sizes: making one residue 7% smaller cut one cycle's a hundredfold, and giving fragments that differ only in H their own sizes, in place of one, moved some onsets by over 200 K, in several functionals alike. The model also assumes that H crowds only H, that bare metal atoms crowd only each other, that a co-reactant's own O, N, halogen, Si, B, Al or Zn species crowd only each other (but for O beside a halide or oxide precursor), and that all the rest crowd each other. In DFT's layers those groups do crowd each other. The assumption stands in for a real layer's defects and for reactions on top of it, so the groups' amounts can add up to more than a real face holds. One further run has a single group."}, "checks_against_measurements": ["This model missed our pass mark against published processes (70% of each outcome right, and temperatures within 50 K, better than guessing their median and 75% in order). So did an earlier version, whose cases guided its changes. It ran at its own doses, on flat faces, and is fitted to no case, but wasn't built blind to any. Growth counted, self-limited or not, at any temperature that the paper tried, unless one foreign solid stayed favoured. The figures are rev-vdW-DF2's. Its new cases are too few for a pass. Of 6 processes that grew the metal, it grew it in 3, but all of those are just old cases with one more dose. In 6 that grew an oxide or a nitride, it grew no metal, but nothing else either. For 7 precursors, its temperatures of decomposition were a mean 219 K from the published ones (42% of the absolute temperature; +162 K with its sign), or 120 K (23%; +40 K) if their carbon can become graphite, against 85 K for guessing their median. Many of the published ones are only upper bounds, and one is disputed. On the old cases, which are no test of the changes, it grew the metal in 19 of the 24 that did (RPBE in 4, and rev-vdW-DF2 in 2 if every adsorbate crowds every other), and wrongly in 3 of the 11 that didn't. It was off by 78 K (16%; +58 K) in 18 lowest reported temperatures of growth, against 47 K for guessing, and by 267 K (50%; +255 K) in 8 of decomposition, or 126 K (24%; +37 K) with graphite, against 86 K. Temperatures outside 50 to 650 °C count as those ends, and without graphite 9 of the 15 precursors didn't decompose below 650 °C. Most of the processes that grew the metal burn the ligands of Ru, Rh or Ir, and none confirms the model's growth from a chloride, or of a silicide or an aluminide.", "Against the tabulated enthalpies of 26 whole reactions of 12 precursors (halides, carbonyls and RuO₄), for each molecule of precursor, the mean absolute error was 1.57 eV (47% of the mean size) in rev-vdW-DF2, 1.59 (47%) in r²SCAN+rVV10, 1.94 (57%) in optB88-vdW and 1.76 (52%) in RPBE. Every one was too far uphill in every method, so the methods' spread doesn't show this error. VASP repeated three of them in all but RPBE, and was a further 0.05 to 0.36 eV uphill (2% to 13% of the error). In rev-vdW-DF2, 93 differences between them of over 0.3 eV (5.1 on average) were 15% off, and 95% had the right sign. So rev-vdW-DF2 missed our pass mark (0.5 eV and 15%). For 3 that burn two precursors' ligands, the mean absolute error was 5.53 eV (8.9% of the mean size) in rev-vdW-DF2, 4.46 (7.1%) in r²SCAN+rVV10, 5.67 (9.1%) in optB88-vdW and 4.88 (7.8%) in RPBE. So rev-vdW-DF2 missed our pass mark (the same).", "Against 15 barriers of small molecules on Ru, Rh, Ir and NiAl, derived from measurements (three are those of functionals that match molecular beams, one of them RPBE), the mean absolute error was 0.41 eV (46% of the mean size) in rev-vdW-DF2, 0.50 (55%) in r²SCAN+rVV10, 0.35 (39%) in optB88-vdW and 0.16 (18%) in RPBE. On average rev-vdW-DF2 put the 7 from the gas 0.56 eV (77%) too low, the 5 splittings on the surface 0.29 eV (31%) too low and the 3 recombinations 0.28 eV (22%) too high. In rev-vdW-DF2, 29 differences between them of over 0.2 eV (0.87 on average) were 58% off, and 86% had the right sign. So rev-vdW-DF2 missed our pass mark (0.2 eV and 25%, with differences under 50% off and 85% right in sign). RPBE met it. Trends between faces are barely tested. No measured case had a halogen, a precursor or a large ligand, or was on Mo or a silicide.", "Against 9 binding energies of H, O and small molecules on Ru, Rh and Ir, derived from measurements, the mean absolute error was 0.33 eV (29% of the mean size) in rev-vdW-DF2, 0.49 (43%) in r²SCAN+rVV10, 0.33 (29%) in optB88-vdW and 0.29 (25%) in RPBE. In rev-vdW-DF2, all of them were too strong. RPBE's error is mostly that of NH₃ and two alkanes, which it binds too weakly or not at all. In rev-vdW-DF2, 7 differences between them of over 0.2 eV (0.61 on average) were 25% off, and 100% had the right sign. So rev-vdW-DF2 missed our pass mark (0.2 eV and 25%, with differences under 50% off and 85% right in sign). Trends between faces are barely tested. No measured case had a halogen, a precursor or a large ligand, or was on Mo or a compound."], "this_network": {"fragments": 68, "steps": {"with a saddle": 99, "with no saddle on their lowest proposed path": 2, "with an estimated top": 2, "dropped, since a fragment of theirs falls apart by itself": 1}, "layers": 16}, "how_steps_are_given": "Each functional's list is the reaction energy and the barrier (electronic, in eV), and log10 of the rate constant per second at 200, 300 and 400 °C. All are for the bare face, and count from reactants that lie apart, so crowding changes them. A rate is the constant times each reactant's coverage, and a landing's is for one site at its dose's pressure. The bonds and the prefactor are rev-vdW-DF2's, and the prefactor goes with the electronic barrier at 300 °C. The lists of fastest steps rank only scissions, chosen transfers and desorption, and not additions or most other reverse steps, which may be faster.", "cycle": {"simulation": "rev-vdW-DF2's at 400 °C", "outcome": "no growth of NbSi2, with solid SiO2 favoured", "route": "A closed route for one unit of film, which doesn't run at any useful rate. It's pieced together from the commonest steps in any of that simulation's cycles, with a preference for taking up a co-reactant and for ordinary by-products.", "net": {"reaction": "Nb(CH3O)5(g) + 4 SiH3Cl(g) → NbSi2(s) + 2 SiH2Cl2(g) + 5 HCHO(g) + 13/2 H2(g)", "electronic energy, and free energy at 200, 300 and 400 °C with each gas at 1 bar, in eV": {"rev-vdW-DF2": [6.97, 0.84, -0.21, -1.26], "r²SCAN+rVV10": [7.89, 1.76, 0.71, -0.34], "optB88-vdW": [7.53, 1.4, 0.35, -0.7], "RPBE": [6.36, 0.23, -0.82, -1.87]}, "agreement": "The functionals disagree on the sign at 300 °C, where they differ by up to 1.53 eV, or 293% of its mean size.", "by_other_methods": {"about": "Enthalpy at 298 K, partly from measurement. The gases and the solid's free atoms are in each method, in Gaussians, with rev-vdW-DF2's vibrations. The atoms condense by their elements' measured enthalpies of sublimation (CRC Handbook, 2000), and a compound forms from its elements in rev-vdW-DF2. It has no spin–orbit coupling, whose lowering of a heavy atom would put deposition further downhill. No rate or simulation uses it. Against the tabulated enthalpies of 12 reductions of gaseous halides and oxides by H₂, the mean absolute error was 0.46 eV (20% of the mean size) in ωB97M-V, 0.55 (23%) in ωB97M(2) and 0.35 (15%) in CCSD(T). So ωB97M-V missed our pass mark (0.5 eV and 15%). On the 26 reactions by which the slabs' methods were checked, the mean absolute error was 0.72 eV (21% of the mean size) in ωB97M-V, 0.85 (25%) in ωB97M(2) and 0.32 (9.4%) in CCSD(T). On the 3 that burn ligands, the mean absolute error was 1.68 eV (2.7% of the mean size) in ωB97M-V, 1.68 (2.7%) in ωB97M(2) and 0.32 (2.1%) in CCSD(T) (on the 1 that gave a value). No scored case had Rh or Ir.", "enthalpy_at_25_°C_eV": {"CCSD(T)": 5.29, "ωB97M-V": 5.41, "ωB97M(2)": 5.63}}}, "doses": [{"dose": "Nb(CH3O)5", "sum": "Nb(CH3O)5(g) + 2 Si* → NbSi2(s) + 5 HCHO(g) + 5/2 H2(g)", "steps": [{"step": "Nb(CH3O)5(g) → Nb(CH3O)5*", "rev-vdW-DF2": [-2.5, 0.0, 3.7, 3.7, 3.6], "r²SCAN+rVV10": [-2.87, 0.0, 3.7, 3.7, 3.6], "optB88-vdW": [-2.5, 0.0, 3.7, 3.7, 3.6], "RPBE": [-0.08, 0.0, -6.1, -6.0, -5.9]}, {"step": "Nb(CH3O)5* → Nb(CH3O)4* + CH3O*", "rev-vdW-DF2": [-0.51, 0.12, 12.1, 12.3, 12.4], "r²SCAN+rVV10": [-0.53, 0.12, 12.1, 12.3, 12.4], "optB88-vdW": [-0.5, 0.11, 12.1, 12.3, 12.5], "RPBE": [-0.76, 0.0, 13.0, 13.1, 13.1], "bonds_at_the_saddle": "Nb–O 2.84 Å", "log10_prefactor": 13.3}, {"step": "Nb(CH3O)4* → Nb(CH3O)3* + CH3O*", "note": "Its lowest proposed path had no saddle. Any further barrier is the height of a pose on that path over the lowest one.", "rev-vdW-DF2": [-0.45, 0.02, 13.0, 13.1, 13.1], "r²SCAN+rVV10": [-0.45, 0.03, 13.0, 13.1, 13.1], "optB88-vdW": [-0.41, 0.02, 13.0, 13.1, 13.1], "RPBE": [-0.51, 0.0, 13.0, 13.1, 13.1], "log10_prefactor": 13.3}, {"step": "Nb(CH3O)3* → Nb(CH3O)2* + CH3O*", "rev-vdW-DF2": [-0.41, 0.28, 10.2, 10.7, 11.0], "r²SCAN+rVV10": [-0.5, 0.02, 12.9, 12.9, 13.0], "optB88-vdW": [-0.39, 0.22, 10.8, 11.2, 11.4], "RPBE": [-0.59, 0.34, 9.4, 10.1, 10.5], "bonds_at_the_saddle": "Nb–O 2.65 Å", "log10_prefactor": 13.1}, {"step": "Nb(CH3O)2* → Nb(CH3O)* + CH3O*", "rev-vdW-DF2": [-0.32, 0.12, 11.5, 11.7, 11.9], "r²SCAN+rVV10": [-0.38, 0.13, 11.4, 11.7, 11.8], "optB88-vdW": [-0.29, 0.11, 11.6, 11.8, 12.0], "RPBE": [-0.33, 0.01, 12.7, 12.7, 12.7], "bonds_at_the_saddle": "Nb–O 2.99 Å", "log10_prefactor": 12.8}, {"step": "Nb(CH3O)* → Nb* + CH3O*", "rev-vdW-DF2": [0.53, 1.21, -1.5, 0.7, 2.3], "r²SCAN+rVV10": [0.28, 1.11, -0.4, 1.7, 3.1], "optB88-vdW": [0.52, 1.19, -1.2, 1.0, 2.5], "RPBE": [0.91, 1.45, -4.0, -1.3, 0.6], "bonds_at_the_saddle": "Nb–O 2.70 Å", "log10_prefactor": 11.4}, {"step": "CH3O* → HCHO* + H*", "times": "5", "rev-vdW-DF2": [0.26, 1.55, -2.7, -0.1, 1.7], "r²SCAN+rVV10": [0.25, 1.51, -2.2, 0.3, 2.1], "optB88-vdW": [0.23, 1.63, -3.5, -0.8, 1.2], "RPBE": [0.51, 1.65, -3.7, -0.9, 1.0], "bonds_at_the_saddle": "C–H 1.65 Å", "log10_prefactor": 13.6}, {"step": "HCHO* → HCHO(g)", "times": "5", "rev-vdW-DF2": [1.91, 1.91, -1.9, 1.5, 3.8], "r²SCAN+rVV10": [2.11, 2.11, -4.0, -0.2, 2.3], "optB88-vdW": [1.98, 1.98, -2.6, 0.9, 3.3], "RPBE": [1.1, 1.1, 6.8, 8.7, 9.9], "log10_prefactor": 18.3}, {"step": "2 H* → H2*", "times": "5/2", "note": "Its top is the highest of several saddles.", "rev-vdW-DF2": [0.68, 1.35, -0.7, 1.9, 3.7], "r²SCAN+rVV10": [0.78, 1.51, -2.5, 0.4, 2.5], "optB88-vdW": [0.68, 1.31, -0.3, 2.2, 4.0], "RPBE": [0.61, 1.27, 0.1, 2.6, 4.3], "bonds_at_the_saddle": "H–H 0.77 Å", "log10_prefactor": 13.7}, {"step": "H2* → H2(g)", "times": "5/2", "rev-vdW-DF2": [0.23, 0.23, 13.0, 13.1, 13.1], "r²SCAN+rVV10": [0.3, 0.3, 12.4, 12.8, 13.1], "optB88-vdW": [0.16, 0.16, 13.0, 13.1, 13.1], "RPBE": [0.02, 0.02, 13.0, 13.1, 13.1], "log10_prefactor": 15.1}, {"step": "Nb* → Nb(s)", "reaction_energy_eV": {"rev-vdW-DF2": -0.3, "r²SCAN+rVV10": 0.05, "optB88-vdW": -0.34, "RPBE": -0.16}}, {"step": "1/2 Nb(s) + Si* → 1/2 NbSi2(s)", "times": "2", "reaction_energy_eV": {"rev-vdW-DF2": -0.68, "r²SCAN+rVV10": -0.78, "optB88-vdW": -0.56, "RPBE": -0.66}}]}, {"dose": "SiH3Cl", "sum": "4 SiH3Cl(g) → 2 SiH2Cl2(g) + 4 H2(g) + 2 Si*", "steps": [{"step": "SiH3Cl(g) → SiH3Cl*", "times": "4", "rev-vdW-DF2": [-1.0, 0.0, 5.0, 5.0, 4.9], "r²SCAN+rVV10": [-1.03, 0.0, 5.0, 5.0, 4.9], "optB88-vdW": [-0.84, 0.0, 5.0, 5.0, 4.9], "RPBE": [-0.22, 0.0, 3.4, 3.1, 2.9]}, {"step": "SiH3Cl* → SiH2Cl* + H*", "times": "4", "rev-vdW-DF2": [-0.48, 0.02, 13.0, 13.1, 13.1], "r²SCAN+rVV10": [-0.57, 0.03, 13.0, 13.1, 13.1], "optB88-vdW": [-0.39, 0.03, 13.0, 13.1, 13.1], "RPBE": [-0.44, 0.02, 13.0, 13.1, 13.1], "bonds_at_the_saddle": "Si–H 1.93 Å", "log10_prefactor": 13.2}, {"step": "SiH2Cl* → SiHCl* + H*", "times": "4", "rev-vdW-DF2": [-0.38, 0.13, 12.3, 12.5, 12.7], "r²SCAN+rVV10": [-0.41, 0.16, 12.1, 12.3, 12.5], "optB88-vdW": [-0.38, 0.16, 12.1, 12.3, 12.5], "RPBE": [-0.46, 0.05, 13.0, 13.1, 13.1], "bonds_at_the_saddle": "Si–H 2.02 Å", "log10_prefactor": 13.7}, {"step": "SiHCl* → SiCl* + H*", "times": "4", "rev-vdW-DF2": [-0.41, 0.05, 12.8, 12.9, 12.9], "r²SCAN+rVV10": [-0.5, 0.04, 12.9, 13.0, 13.0], "optB88-vdW": [-0.42, 0.06, 12.8, 12.8, 12.9], "RPBE": [-0.32, 0.14, 11.9, 12.1, 12.3], "bonds_at_the_saddle": "Si–H 1.94 Å", "log10_prefactor": 13.3}, {"step": "SiCl* → Cl* + Si*", "times": "2", "rev-vdW-DF2": [-0.1, 0.69, 5.3, 6.6, 7.5], "r²SCAN+rVV10": [-0.1, 0.89, 3.1, 4.8, 5.9], "optB88-vdW": [-0.16, 0.71, 5.1, 6.4, 7.3], "RPBE": [0.0, 0.83, 3.8, 5.3, 6.4], "bonds_at_the_saddle": "Si–Cl 2.62 Å", "log10_prefactor": 12.6}, {"step": "SiCl* + Cl* → SiCl2*", "times": "2", "rev-vdW-DF2": [0.88, 1.09, 1.5, 3.5, 4.9], "r²SCAN+rVV10": [0.96, 1.26, -0.4, 2.0, 3.6], "optB88-vdW": [0.76, 1.07, 1.7, 3.7, 5.1], "RPBE": [0.69, 0.96, 2.9, 4.7, 5.9], "bonds_at_the_saddle": "Si–Cl 2.34 Å", "log10_prefactor": 13.1}, {"step": "SiCl2* + H* → SiHCl2*", "times": "2", "rev-vdW-DF2": [0.21, 0.49, 8.3, 9.2, 9.8], "r²SCAN+rVV10": [0.22, 0.63, 6.8, 7.9, 8.7], "optB88-vdW": [0.19, 0.6, 7.2, 8.2, 9.0], "RPBE": [0.26, 0.59, 7.3, 8.3, 9.1], "bonds_at_the_saddle": "Si–H 2.16 Å", "log10_prefactor": 13.5}, {"step": "SiHCl2* + H* → SiH2Cl2*", "times": "2", "rev-vdW-DF2": [0.41, 0.43, 8.6, 9.4, 10.0], "r²SCAN+rVV10": [0.52, 0.55, 7.4, 8.4, 9.2], "optB88-vdW": [0.5, 0.53, 7.6, 8.6, 9.3], "RPBE": [0.42, 0.46, 8.4, 9.3, 9.9], "bonds_at_the_saddle": "Si–H 1.95 Å", "log10_prefactor": 13.2}, {"step": "SiH2Cl2* → SiH2Cl2(g)", "times": "2", "rev-vdW-DF2": [0.94, 0.94, 7.1, 8.7, 9.9], "r²SCAN+rVV10": [0.94, 0.94, 7.1, 8.8, 9.9], "optB88-vdW": [0.79, 0.79, 8.7, 10.1, 11.0], "RPBE": [0.02, 0.02, 13.0, 13.1, 13.1], "log10_prefactor": 17.0}, {"step": "2 H* → H2*", "times": "4", "values": "as above"}, {"step": "H2* → H2(g)", "times": "4", "values": "as above"}]}]}, "competing_reactions": {"fastest_steps_of_each_reactant_and_ligand": {"Nb(CH3O)5*": [{"step": "Nb(CH3O)5* → Nb(CH3O)4* + CH3O*", "values": "as above"}, {"step": "Nb(CH3O)5* + H* → Nb(CH3O)4* + CH3OH*", "rev-vdW-DF2": [0.79, 1.4, -0.5, 2.1, 3.9], "r²SCAN+rVV10": [0.89, 1.55, -2.1, 0.7, 2.7], "optB88-vdW": [0.82, 1.43, -0.8, 1.8, 3.6], "RPBE": [0.32, 1.34, 0.1, 2.6, 4.3], "bonds_at_the_saddle": "Nb–O 2.35 Å, O–H 1.26 Å", "log10_prefactor": 14.4}, {"step": "Nb(CH3O)5* → Nb(CH3O)5(g)", "rev-vdW-DF2": [2.5, 2.5, -3.1, 1.4, 4.5], "r²SCAN+rVV10": [2.87, 2.87, -7.0, -1.9, 1.7], "optB88-vdW": [2.5, 2.5, -3.0, 1.4, 4.5], "RPBE": [0.08, 0.08, 13.0, 13.1, 13.1], "log10_prefactor": 23.4}], "SiH3Cl*": [{"step": "SiH3Cl* → SiH2Cl* + H*", "values": "as above"}, {"step": "SiH3Cl* → SiH3* + Cl*", "rev-vdW-DF2": [-0.61, 0.22, 10.1, 10.5, 10.8], "r²SCAN+rVV10": [-0.7, 0.23, 10.0, 10.4, 10.7], "optB88-vdW": [-0.69, 0.28, 9.5, 10.0, 10.4], "RPBE": [-0.53, 0.24, 10.0, 10.4, 10.7], "bonds_at_the_saddle": "Si–Cl 2.53 Å", "log10_prefactor": 12.5}, {"step": "SiH3Cl* → SiH3Cl(g)", "rev-vdW-DF2": [1.0, 1.0, 6.2, 8.0, 9.2], "r²SCAN+rVV10": [1.03, 1.03, 5.9, 7.7, 9.0], "optB88-vdW": [0.84, 0.84, 7.9, 9.4, 10.4], "RPBE": [0.22, 0.22, 13.0, 13.1, 13.1], "log10_prefactor": 16.8}], "CH3O*": [{"step": "CH3O* → CH3* + O*", "rev-vdW-DF2": [-1.26, 1.38, -0.2, 2.3, 4.0], "r²SCAN+rVV10": [-1.35, 1.46, -1.0, 1.6, 3.4], "optB88-vdW": [-1.32, 1.27, 1.1, 3.3, 4.8], "RPBE": [-1.09, 1.47, -1.1, 1.5, 3.3], "bonds_at_the_saddle": "C–O 2.10 Å", "log10_prefactor": 14.4}, {"step": "CH3O* → HCHO* + H*", "values": "as above"}]}, "the_precursor_alone": {"about": "One dose and purge of the precursor on the clean face at 400 °C, in rev-vdW-DF2's simulation.", "gases_given_off_less_taken_up_per_nm2": {"H2(g)": 15, "C2H2(g)": 7.5, "Nb(CH3O)5(g)": -3.2, "HCHO(g)": 0.82, "C2H4(g)": 0.029, "CH3OH(g)": 0.013, "CH4(g)": 0.0072}, "left_on_each_nm2": {"O*": 15, "Si*": 1.5, "SiOCH3*": 0.36}, "one_of_its_routes": "3/7 NbSi2(s) + Nb(CH3O)5(g) → 2/7 Nb5Si3(s) + 5/2 C2H2(g) + 5 H2(g) + 5 O*", "steps": [{"step": "Nb(CH3O)5(g) → Nb(CH3O)5*", "values": "as above"}, {"step": "Nb(CH3O)5* → Nb(CH3O)4* + CH3O*", "values": "as above"}, {"step": "Nb(CH3O)4* → Nb(CH3O)3* + CH3O*", "values": "as above"}, {"step": "Nb(CH3O)3* → Nb(CH3O)2* + CH3O*", "values": "as above"}, {"step": "Nb(CH3O)2* → Nb(CH3O)* + CH3O*", "values": "as above"}, {"step": "Nb(CH3O)* → Nb* + CH3O*", "values": "as above"}, {"step": "CH3O* → CH3* + O*", "times": "5", "values": "as above"}, {"step": "CH3* → CH2* + H*", "times": "5", "rev-vdW-DF2": [0.09, 0.91, 4.4, 5.9, 6.9], "r²SCAN+rVV10": [0.06, 0.94, 4.1, 5.6, 6.7], "optB88-vdW": [0.11, 0.94, 4.1, 5.6, 6.7], "RPBE": [0.25, 0.93, 4.2, 5.7, 6.7], "bonds_at_the_saddle": "C–H 1.76 Å", "log10_prefactor": 13.9}, {"step": "CH2* → CH* + H*", "times": "5", "rev-vdW-DF2": [-0.16, 0.54, 8.4, 9.2, 9.8], "r²SCAN+rVV10": [-0.18, 0.64, 7.4, 8.4, 9.1], "optB88-vdW": [-0.17, 0.58, 8.0, 8.9, 9.5], "RPBE": [-0.1, 0.6, 7.8, 8.7, 9.4], "bonds_at_the_saddle": "C–H 1.62 Å", "log10_prefactor": 14.0}, {"step": "2 CH* → C2H2*", "times": "5/2", "rev-vdW-DF2": [0.37, 1.13, 1.4, 3.5, 5.0], "r²SCAN+rVV10": [0.37, 1.32, -0.6, 1.9, 3.6], "optB88-vdW": [0.4, 1.22, 0.5, 2.7, 4.3], "RPBE": [0.22, 1.16, 1.1, 3.3, 4.8], "bonds_at_the_saddle": "C–C 1.82 Å", "log10_prefactor": 13.4}, {"step": "C2H2* → C2H2(g)", "times": "5/2", "rev-vdW-DF2": [2.67, 2.67, -10.6, -5.8, -2.4], "r²SCAN+rVV10": [2.96, 2.96, -13.6, -8.3, -4.5], "optB88-vdW": [2.61, 2.61, -9.9, -5.2, -1.9], "RPBE": [2.07, 2.07, -4.2, -0.5, 2.1], "log10_prefactor": 17.8}, {"step": "2 H* → H2*", "times": "5", "values": "as above"}, {"step": "H2* → H2(g)", "times": "5", "values": "as above"}, {"step": "Nb* → Nb(s)", "values": "as above"}, {"step": "5/7 NbSi2(s) → 1/7 Nb5Si3(s) + Si*", "times": "2", "reaction_energy_eV": {"rev-vdW-DF2": 0.27, "r²SCAN+rVV10": 0.28, "optB88-vdW": 0.15, "RPBE": 0.23}}, {"step": "1/2 Nb(s) + Si* → 1/2 NbSi2(s)", "times": "2", "values": "as above"}]}, "by_thermodynamics": {"about": "Each reactant's most favourable overall reaction by itself or with the film, whatever its rate, among the calculated solids and this network's gases, by rev-vdW-DF2's free energy at 300 °C.", "Nb(CH3O)5": {"reaction": "13/6 NbSi2(s) + Nb(CH3O)5(g) → 5/2 SiO2(s) + 19/6 NbC(s) + 11/6 SiC(s) + 15/2 H2(g)", "electronic energy, and free energy at 200, 300 and 400 °C with each gas at 1 bar, in eV": {"rev-vdW-DF2": [-8.63, -12.94, -13.51, -14.09], "r²SCAN+rVV10": [-9.37, -13.68, -14.24, -14.82], "optB88-vdW": [-9.57, -13.88, -14.44, -15.02], "RPBE": [-5.64, -9.95, -10.52, -11.1]}, "agreement": "The functionals agree on the sign at 300 °C, where they differ by up to 3.92 eV, or 30% of its mean size."}, "SiH3Cl": {"reaction": "SiH3Cl(g) → 3/4 Si(s) + 1/4 SiCl4(g) + 3/2 H2(g)", "electronic energy, and free energy at 200, 300 and 400 °C with each gas at 1 bar, in eV": {"rev-vdW-DF2": [-0.21, -0.53, -0.59, -0.65], "r²SCAN+rVV10": [-0.18, -0.5, -0.56, -0.62], "optB88-vdW": [-0.17, -0.5, -0.56, -0.62], "RPBE": [-0.01, -0.33, -0.39, -0.45]}, "agreement": "The functionals agree on the sign at 300 °C, where they differ by up to 0.20 eV, or 38% of its mean size."}}, "decomposition_in_the_gas": {"method": "Single points in Gaussian bases in our DFT code, on PBE0-D3(BJ) structures, for the single steps that a search with the learned potential OrbMol-v2 found likeliest. Saddles have transition-state theory's rates, and bonds that break without one a ceiling, from rejoining at every collision. The rates are for 10 Pa of the vapour in 100 Pa of N2, and are forward ones alone, so less is lost where the products rejoin. Surfaces, chains and routes of several steps aren't counted, and can be far faster. Against 5 measured rates of silanes' and aluminium alkyls' eliminations at high pressure, the rates were off by a mean factor of 18.1 in ωB97M-V, 19.8 in PBE0-D3(BJ) and 86.0 in r²SCAN-D4. As free-energy barriers, in ωB97M-V, 8 differences between them of over 0.2 eV (0.68 on average) were 29% off, and 100% had the right sign. So ωB97M-V missed our pass mark (tenfold, with differences under 50% off and 85% right in sign). No transition metal's rate was checked, nor the slowing at low pressure. These rates aren't in the simulation.", "Nb(CH3O)5": {"fastest_at_400_°C": "Nb(CH3O)5 → Nb(CH3O)3(HCHO) + CH3OH", "doubts": ["Some of these results are doubtful; see the notes after them."], "log10 of the calculated channels' forward rate per second at 200, 300 and 400 °C": {"ωB97M-V": [-7.9, -4.1, -1.6], "PBE0-D3(BJ)": [-6.3, -3.0, -0.7], "r²SCAN-D4": [-6.2, -2.9, -0.6], "ωB97M(2)": [-7.8, -3.9, -1.5], "CCSD(T)": [-7.5, -3.8, -1.3]}, "notes_on_the_results": {"doubts": ["The total lacks Nb(CH3O)5 → NbH(CH3O)4 + HCHO, which has no rate but may be faster.", "The splitting of Nb2(CH3O)10 isn't counted as decomposition. In ωB97M-V, 0.433% of the formula units in 10 Pa are single Nb(CH3O)5 at 100 °C, and 100% at 400 °C. The total lacks their reactions with each other, and the oligomers' own channels."]}}, "SiH3Cl": {"fastest_at_400_°C": "SiH3Cl → SiHCl + H2", "log10 of the calculated channels' forward rate per second at 200, 300 and 400 °C": {"ωB97M-V": [-16.1, -11.2, -7.7], "PBE0-D3(BJ)": [-14.9, -10.2, -6.9], "r²SCAN-D4": [-14.4, -9.8, -6.6], "ωB97M(2)": [-17.2, -12.1, -8.5], "CCSD(T)": [-16.5, -11.5, -8.0]}}}}, "simulated_growth": {"about": "Simulated every 25 °C. Growth is the metal's atoms a nm² in the last cycle, and counts from 0.15. It's unlimited, as in chemical vapour deposition, if it's over 30 or if a dose of the precursor by itself still deposits over a quarter as much after 200 to 1,900 s of it, on the shared steps, which lack any traps or routes that this cycle's add. That deposit may then still be changing, by tenfold or more. What one reactant deposits otherwise is named at about that share, and etching is a net loss of the metal. Such rates assume an endless supply of gas. Self-limited growth needn't be saturated, since the cycle may clear the residues that stop a reactant by itself. A window is where growth is self-limited, the metal's share of the deposit is within 9 at.% of the film's, the precursor doesn't go on depositing with its residues, and no foreign solid is named. One is named only if it's favoured at the end of every dose (in unlimited growth, of the precursor's), among the elements and the incomplete set of compounds, nearly all binary, that were calculated. The face also has to hold over one atom a nm² of each of its foreign elements, even if only in whole ligands, so a solid may be favoured within a window too. Of several, the one that gains most for each of its atoms is named, though another may be more stable. All four functionals put every checked deposition from a halide, a carbonyl or RuO4 too far uphill, by about half of its enthalpy's mean size, so a lack of growth, or etching, may be false even where they agree.", "doubt": "The precursor's carbon has no sink in the model's main runs, so any that stays shuts the face, and limits the growth by assumption. A lack of deposition by the precursor alone, or a window's upper end, is therefore no sign that it's stable. In the other limit, if its carbon can also become graphite with no barrier, which may be too easy, the precursor alone still stops up to 650 °C in rev-vdW-DF2. Other residues, or fragments that don't reach bare C, can still shut the face, so that is no sign of stability either. Near or below the simulated amounts of O*, Si* and SiCl*, DFT's layers rebuild the face or react, so their saturation is unsure, and a real face may go on reacting.", "rev-vdW-DF2": {"outcomes": {"50 °C": "no growth of NbSi2, with solid SiO2 favoured", "75 to 200 °C": "no growth of NbSi2, with solid SiC favoured", "225 to 650 °C": "no growth of NbSi2, with solid SiO2 favoured"}, "°C": [100, 150, 200, 250, 300, 350, 400], "Nb in a cycle": [0, 0.01, 0.0055, 0, 0, 0, 0], "Si in a cycle": [0, 0.021, 0.011, 0, 0, 0, 0], "Nb from the precursor alone, with no sink for its carbon": [0, 0.012, 0, 0, 0, 0, 0], "Nb from the precursor alone, if its residues can form solids, and its carbon graphite, with no barrier": [0, 0.012, 0.025, 0, 0, 0, 0], "still_changing_in_the_last_cycle": "150, 225 and 625 to 650 °C", "C left in broken ligands by its first dose": [4.3, 5.1, 6.6, 9.7, 6.4, 3.1, 0.36], "at_400_°C_where_the_cycles_give_no_growth": {"left_on_each_nm2": {"Si*": 16, "O*": 15}, "most_limiting_step": "The face is still slowly filling with O, of which the doses remove less than they bring."}}, "r²SCAN+rVV10": {"outcomes": {"50 to 100 °C": "no growth of NbSi2, with solid SiO2 favoured", "125 to 200 °C": "self-limited growth, with solid SiO2 favoured", "225 to 650 °C": "no growth of NbSi2, with solid SiO2 favoured"}, "°C": [100, 150, 200, 250, 300, 350, 400], "Nb in a cycle": [0.029, 0.85, 0.2, 0, 0, 0, 0], "Si in a cycle": [0.058, 1.7, 0.39, 0, 0, 0, 0], "Nb from the precursor alone, with no sink for its carbon": [0, 0.012, 0, 0.028, 0, 0, 0], "Nb from the precursor alone, if its residues can form solids, and its carbon graphite, with no barrier": [0, 0.012, 0.0058, 0.032, 0.12, 0, 0], "still_changing_in_the_last_cycle": "175 and 225 °C", "C left in broken ligands by its first dose": [0.022, 1.0, 6.4, 8.7, 7.1, 3.6, 2.8], "at_100_°C_where_the_cycles_give_no_growth": {"left_on_each_nm2": {"H*": 6.0, "Cl*": 5.5, "Nb(CH3O)*": 4.5, "CH3O*": 0.077}, "most_limiting_step": "Nb(CH3O)* → Nb* + CH3O*, in the dose and purge of SiH3Cl. Its barrier on the bare face is 1.11 eV. Made ten times faster both ways, it raises the growth a few cycles later from 0.029 to 0.23, the most of 23 tried that pile up no residue. Over the last 20 of 200 more cycles the mean growth is 0.05 with that haste, and 0.029 without. It makes a bare adatom, which real growth may not need."}}, "optB88-vdW": {"outcomes": {"50 °C": "no growth of NbSi2, with solid SiO2 favoured", "75 to 125 °C": "no growth of NbSi2, with solid SiC favoured", "150 °C": "self-limited growth, with solid SiC favoured", "175 to 650 °C": "no growth of NbSi2, with solid SiO2 favoured"}, "°C": [100, 150, 200, 250, 300, 350, 400], "Nb in a cycle": [0, 0.16, 0, 0, 0, 0, 0], "Si in a cycle": [0.0052, 0.31, 0, 0, 0, 0, 0], "Nb from the precursor alone, with no sink for its carbon": [0, 0.019, 0.021, 0, 0, 0, 0], "Nb from the precursor alone, if its residues can form solids, and its carbon graphite, with no barrier": [0, 0.021, 0.014, 0, 0, 0, 0], "still_changing_in_the_last_cycle": "175 and 650 °C", "earlier_cycles_that_did_grow_where_the_last_doesn't,_if_ten_or_more": {"175 °C": 22}, "C left in broken ligands by its first dose": [4.8, 5.4, 8.6, 7.8, 4.0, 1.3, 0], "at_125_°C_where_the_cycles_give_no_growth": {"left_on_each_nm2": {"SiCl*": 4.7, "Si*": 4.6, "Nb(CH3O)*": 4.2, "H*": 1.9}, "most_limiting_step": "Nb(CH3O)* → Nb* + CH3O*, in the dose and purge of SiH3Cl. Its barrier on the bare face is 1.19 eV. Made ten times faster both ways, it raises the growth a few cycles later from 0.024 to 0.23, the most of 24 tried that pile up no residue. Over the last 20 of 200 more cycles the mean growth is 0.23 with that haste, and 0.025 without. It makes a bare adatom, which real growth may not need."}}, "RPBE": {"outcomes": {"50 to 650 °C": "no growth of NbSi2"}, "°C": [100, 150, 200, 250, 300, 350, 400], "Nb in a cycle": [0, 0, 0, 0, 0, 0, 0], "Si in a cycle": [0, 0, 0, 0, 0, 0, 0], "Nb from the precursor alone, with no sink for its carbon": [0, 0, 0, 0, 0, 0, 0], "Nb from the precursor alone, if its residues can form solids, and its carbon graphite, with no barrier": [0, 0, 0, 0, 0, 0, 0], "C left in broken ligands by its first dose": [0, 0, 0, 0, 0, 0, 0], "at_400_°C_where_the_cycles_give_no_growth": {"left_on_each_nm2": {"Si*": 16}, "most_limiting_step": "Nb(CH3O)5* → Nb(CH3O)4* + CH3O*, in the dose and purge of Nb(CH3O)5. Its barrier on the bare face is 0.00 eV. Made ten times faster both ways, it raises the growth a few cycles later from 2.1e-05 to 3.8e-05, the most of 20 tried that pile up no residue. Over the last 20 of 200 more cycles the mean growth is 3.7e-05 with that haste, and 2.1e-05 without."}}, "rev-vdW-DF2, if every adsorbate crowds every other": {"50 to 150 °C": "no growth of NbSi2, with solid SiO2 favoured", "175 to 200 °C": "self-limited growth, with solid SiO2 favoured", "225 to 350 °C": "no growth of NbSi2, with solid SiO2 favoured", "375 °C": "self-limited growth, with solid SiO2 favoured", "400 to 650 °C": "no growth of NbSi2, with solid SiO2 favoured"}, "rev-vdW-DF2, if a metal atom can join or leave the film with one halogen, as at a kink": {"50 °C": "no growth of NbSi2, with solid SiO2 favoured", "75 to 200 °C": "no growth of NbSi2, with solid SiC favoured", "225 to 650 °C": "no growth of NbSi2, with solid SiO2 favoured"}}, "one_simulated_cycle": {"about": "Cycle 100 of rev-vdW-DF2's simulation at 400 °C, on each nm². Only the largest amounts are given.", "doses": [{"dose": "Nb(CH3O)5", "gases_given_off_less_taken_up": {}, "left_after_its_purge": {"Si*": 16, "O*": 15}, "change_in_solids": {}}, {"dose": "SiH3Cl", "gases_given_off_less_taken_up": {}, "left_after_its_purge": {"Si*": 16, "O*": 15}, "change_in_solids": {}}]}, "simulated_window_up_to_400_°C": {"rev-vdW-DF2": "none", "r²SCAN+rVV10": "none", "optB88-vdW": "none", "RPBE": "none", "agreement": "No functional has one.", "rev-vdW-DF2, if every adsorbate crowds every other": "none", "rev-vdW-DF2, if a metal atom can join or leave the film with one halogen, as at a kink": "none", "self-limited growth, without the window's other conditions": {"rev-vdW-DF2": "none", "r²SCAN+rVV10": "125 to 200 °C", "optB88-vdW": "150 °C", "RPBE": "none"}}}